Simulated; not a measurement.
{"formula": "K2VS2F", "space_group": "P-3m1", "property": "electric field gradients and quadrupole couplings", "method": {"name": "r²SCAN", "program": "dft", "known_error": "In our tests on 74 crystals, none a known magnet or with a U, 83 quadrupole couplings lay typically 10% from the measured ones, but small ones can be far off, and in four salts with nearly degenerate d orbitals Fe's Mössbauer splittings were mostly 1.6 to 3 times too large."}, "notes": ["The gradients are for atoms at rest. Vzz is the tensor's principal value of largest size. A coupling is the size of eQVzz/h, for the isotope's tabulated quadrupole moment Q (Stone, IAEA, INDC(NDS)-0833, 2021). A site's number counts its element's sites in the structure's order.", "The gradients are those of the magnetic state, whose order, uneven filling of the orbitals or slight distortion can give a site a gradient or an asymmetry that the structure's symmetry forbids. Where it makes a site's atoms differ, the largest is given. An NQR line leaves out the hyperfine field of that order, which would split it.", "The remaining notes are on the crystal's structure and ground state.", "r²SCAN can choose the wrong magnetic order, or give one to a crystal that really has none."], "caution": "The crystal's structure or ground state is in some doubt; see the notes after the results.", "structure": {"cell": {"a": 3.693, "c": 20.429}, "sites": [["K", "1a", 0, 0, 0], ["K", "1b", 0, 0, 0.5], ["K", "2d", "1/3", "2/3", 0.1534], ["V", "2d", "1/3", "2/3", 0.6733], ["S", "2c", 0, 0, 0.2637], ["S", "2d", "1/3", "2/3", 0.3896], ["F", "2d", "1/3", "2/3", 0.9234]], "relaxed_in": "r²SCAN", "starting_structure": "a calculated one, made by putting other elements into a structure from the Materials Project or the Crystallography Open Database and relaxing it with the learned potential PET-OMat"}, "values": {"sites": {"K1": {"Vzz_1e21_V_per_m2": -0.85, "asymmetry": 0.42, "isotope": "39K", "quadrupole_coupling_size_MHz": 1.23, "highest_NQR_line_MHz": 0.634}, "K2": {"Vzz_1e21_V_per_m2": -3.14, "asymmetry": 0.25, "isotope": "39K", "quadrupole_coupling_size_MHz": 4.57, "highest_NQR_line_MHz": 2.31}, "K3": {"Vzz_1e21_V_per_m2": -1.87, "asymmetry": 0.36, "isotope": "39K", "quadrupole_coupling_size_MHz": 2.72, "highest_NQR_line_MHz": 1.39}, "V": {"Vzz_1e21_V_per_m2": -7.17, "asymmetry": 0.31, "Vzz_axis": "at 74° to its shortest bond (to S)", "isotope": "51V", "quadrupole_coupling_size_MHz": 9.02, "highest_NQR_line_MHz": 1.91}, "S1": {"Vzz_1e21_V_per_m2": -1.69, "asymmetry": 0.32, "isotope": "33S", "quadrupole_coupling_size_MHz": 2.83, "highest_NQR_line_MHz": 1.44}, "S2": {"Vzz_1e21_V_per_m2": -1.66, "asymmetry": 0.32, "isotope": "33S", "quadrupole_coupling_size_MHz": 2.79, "highest_NQR_line_MHz": 1.42}, "F": {"Vzz_1e21_V_per_m2": -0.2, "asymmetry": 0.57}}}, "ground_state": {"method": "r²SCAN", "program": "dft", "energy_above_hull_meV_per_atom": 34, "magnetic_order": "ferromagnetic", "kind_of_order_is_decided_in_this_method": false}, "notes_on_the_results": {"notes": ["By Löwdin's projections, V's d orbitals hold 3.55 electrons, and dxy + dx²−y² − (dxz + dyz)/2 − dz² is −0.52, with z along the axis of Vzz. These counts move charge from anions to cations, so they compare only between sites with like neighbours, and to about 0.03 electron. A positive imbalance makes Vzz more positive, but uneven p orbitals, which aren't counted, often outweigh it.", "The remaining notes are on the crystal's structure and ground state.", "The magnetic order is undecided, since the lowest states are too close to rank with confidence.", "A distortion to a lower symmetry strains the crystal by up to 2.4% and shifts atoms by up to 0.02 Å, which is averaged out in the structure that is given.", "Without a U, the gap in r²SCAN of a compound with moments on an open d shell can be several times too narrow."]}, "run_times": {"this_property": ["r²SCAN single point with electric field gradients (48 atoms, 72 k-points, spin-polarised): 6.1 min on 16 vCPUs (Intel Xeon).", "r²SCAN single point (48 atoms, 72 k-points, spin-polarised): 5.4 min on 16 vCPUs (Intel Xeon).", "Together these used 3.1 vCPU-hours."]}}